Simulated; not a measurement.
{"formula": "Ag2CdGeTe3Se", "space_group": "Cm", "property": "point defect", "of": {"defect": "interstitial H"}, "method": {"name": "HSE06 supercell at one k-point, with the atoms held where r²SCAN+rVV10 left them after a search in PBEsol, and corrected for its size", "program": "VASP 6.6.1, with our DFT code for the band gap and the permittivities, and pydefect 0.10.1 for the correction", "known_error": "Hydrogen's levels were 0.09 eV from measured ones on average in eight semiconductors."}, "notes": ["Charges from +1 to −1 were calculated, in a supercell of 48 atoms whose images lie 11.6 Å apart. There, at one mean-value k-point, away from Γ, VASP relaxed twelve defect structures with PBEsol, and then, with r²SCAN+rVV10, the best at each charge that the defect held. A relaxation stops, often at its first step in the second functional, once it is predicted to gain under 4 meV more in the first or 8 meV in the second, and that gain is counted. One that runs out of steps may have up to 50 meV left. The size correction (after Kumagai and Oba) uses a static permittivity of 11.3 to 12.0 by axis, from our DFT code's perturbation theory with r²SCAN. That functional gives this crystal a direct gap of only 0.30 eV, so the permittivity is a rough one, from a coarse k-mesh that avoids the points of high symmetry.", "Only its likeliest places were calculated, so a lower one may have been missed. Only the nearest neighbours are listed, so longer bonds may be left out.", "A shallow level's depth isn't the hybrid's own, since the model takes its mass and permittivity from the study in r²SCAN.", "The remaining notes are on the crystal's structure and ground state.", "The ground state's two gaps alone don't show whether spin–orbit coupling has inverted the bands.", "r²SCAN+rVV10 puts Cu's and Ag's filled d levels too high, so such a compound's gap is typically 0.6 to 1.1 eV too narrow, and can close.", "With spin–orbit coupling a gap in r²SCAN+rVV10 is usually too narrow, unless the bands are inverted, so it needn't be nearer the real one than the gap without."], "structure": {"cell": {"a": 8.714, "b": 8.848, "c": 7.561, "beta": 124.39}, "sites": [["Ag", "4b", 0, 0.2339, 0], ["Cd", "2a", 0.5094, 0, 0.4776], ["Ge", "2a", 0.0196, 0, 0.4802], ["Te", "2a", 0.6554, 0, 0.2217], ["Te", "4b", 0.1229, 0.234, 0.7317], ["Se", "2a", 0.1312, 0, 0.2537]], "relaxed_in": "r²SCAN+rVV10", "starting_structure": "a calculated one from the Open Quantum Materials Database"}, "values": {"host_band_gap_eV": 0.64, "stable_charges": [1, 0], "transition_levels": [{"charges": "+1/0", "above_valence_band_eV": 0.63, "below_conduction_band_eV": 0.01, "kind": "shallow donor"}]}, "ground_state": {"method": "r²SCAN+rVV10", "program": "our DFT code", "energy_above_hull_meV_per_atom": 27, "magnetic_order": "none"}, "notes_on_the_results": {"notes": ["VASP then ran HSE06 on three of the defect's structures and on the perfect cell, with the atoms held. Those are the states that were stable in r²SCAN or might become so, and the hybrid hasn't tested any other charge. The valence-band top is the perfect cell's highest level, moved by r²SCAN's step from its k-point to the true top, and the gap of 0.6 eV is HSE06's by our DFT code. These values leave out spin–orbit coupling, which narrows the ground state's gap by 0.11 eV.", "As the Fermi level rises through the gap, the defect's charge goes from +1 to 0. (+1/0) is shallow: no deeper state of its electron was found, and a hydrogen-like model with a calculated band mass of 0.11 free-electron masses binds it by roughly 0.011 eV. No negative state was found to be stable in the gap (though the crossing (+1/−1) lies only 0.09 eV inside the conduction band).", "Counting from the valence-band top, the study from r²SCAN+rVV10's energies, in the same gap, has (+1/−1) at 0.56 eV.", "At a charge of +1, it has 1 Se at 1.53 Å, and one Ag atom has moved 0.7 Å away from it."]}, "run_times": {"this_property": ["Our DFT code, r²SCAN single point, 2 runs (8 atoms): 9 s (36 k-points) and 26 s (180 k-points) on 4 vCPUs (AMD EPYC).", "Our DFT code, r²SCAN single point with band energies (8 atoms, 100 k-points, bands at 147 k-points): 17 s on 16 vCPUs (AMD EPYC).", "Our DFT code, r²SCAN single point with band energies, 3 runs (8 atoms): from 18 s (75 k-points, bands at 4 k-points) to 22 s (100 k-points, bands at 30 k-points) on 4 vCPUs (AMD EPYC), summing to 59 s.", "Our DFT code, HSE06 single point with band energies, 2 runs (8 atoms, 75 k-points): 2.5 min (bands at 3 k-points) and 5.2 min (bands at 5 k-points) on 16 vCPUs (AMD EPYC).", "Our DFT code, HSE06 single point (8 atoms, 75 k-points): 2.1 min on 16 vCPUs (AMD EPYC).", "Our DFT code, r²SCAN DFPT permittivity and Born charges with their ground state (8 atoms, 32 k-points): 3.3 min on 16 vCPUs (AMD EPYC).", "Our DFT code, r²SCAN DFPT Γ-point phonons with their ground state (8 atoms, 32 k-points): 12 min on 16 vCPUs (AMD EPYC).", "pydefect, finite-size charge corrections, 18 runs: 2 to 3 s each on 4 vCPUs, summing to 46 s.", "Its runs, timed or not, include those on the perfect crystal, and the semilocal search for the defect's structures."]}}